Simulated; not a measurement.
{"formula": "Al2S3", "space_group": "R-3c", "property": "band gap under pressure", "method": {"name": "r²SCAN, from cells of slightly less and more volume with the shape and atoms relaxed, at 0 K", "program": "dft", "known_error": "In our tests of r²SCAN on nine mostly stiff crystals without moments, the gap's dE/d ln V was on average 1.0 eV from the measured one and its dE/dP 7 meV per GPa, though a soft crystal's error per GPa can be many times that."}, "notes": ["The remaining notes are on the crystal's structure and ground state.", "A real form can lie above another if it is made at high pressure or temperature. DFT can also misrank two forms, as r²SCAN puts rutile above anatase, and hcp Co above bcc.", "The gap in r²SCAN is typically 20 to 30% too narrow, by our tests."], "caution": "Some of these results are doubtful; see the notes after them.", "values": {"gap_slope_with_pressure_meV_per_GPa": 6.8, "gap_slope_with_log_volume_eV": -0.72, "least_direct_gap_slope_with_log_volume_eV": -1.18, "hydrostatic_bulk_modulus_GPa": 106}, "structure": {"cell": {"a": 6.04, "c": 16.372}, "sites": [["Al", "12c", 0, 0, 0.1514], ["S", "18e", 0.3066, 0, 0.25]], "relaxed_in": "r²SCAN", "starting_structure": "a calculated one from the Materials Project"}, "ground_state": {"method": "r²SCAN", "program": "dft", "energy_above_hull_meV_per_atom": 38, "band_gap_eV": 2.88, "magnetic_order": "none"}, "notes_on_the_results": {"notes": ["With 2% less and more volume (steps of 0.02 in ln V), and the shape and atoms relaxed, the pressure changes by +2.21 and −2.03 GPa, which is a bulk modulus of 106 GPa. Each 1% of volume changes a by 0.33% and c by 0.34%.", "The r²SCAN gap changes by +13 meV when squeezed and by −16 meV when stretched, so dE/d ln V is −0.72 eV and dE/dP is 6.8 meV per GPa.", "The least direct gap changes by +22 meV when squeezed and by −25 meV when stretched, so its dE/d ln V is −1.18 eV and its dE/dP is 11.2 meV per GPa.", "A slope of under 1 eV in the volume is within the method's error, so even its sign is unsure.", "The remaining notes are on the crystal's structure and ground state.", "The crystal lies 38 meV per atom above another structure of this formula, one from the Materials Project in space group I4_1/amd."]}, "run_times": {"this_property": ["r²SCAN relaxation in a fixed cell, 5 runs (10 atoms, 6×6×6 k-mesh): from 5 s (1 step) to 9 s (4 steps) on 16 vCPUs (AMD EPYC), summing to 34 s.", "r²SCAN single point with band energies, 3 runs (10 atoms, 4×4×4 k-mesh): from 5 s to 6 s (both of those: bands at 40 k-points) on 4 vCPUs (AMD EPYC), summing to 16 s.", "Together these used 10 vCPU-minutes."]}}